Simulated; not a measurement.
{"material": "amorphous Si₆₂Zr₂₃B₁₅ oxide", "family": "silicate glasses and oxynitrides", "design": {"base": "Si", "second": "Zr", "second_percent": 23, "third": "B", "third_percent": 15, "fourth": null, "fourth_percent": 0, "nitrogen": 0}, "nominal_atomic_percent": {"B": 5.13, "O": 65.81, "Si": 21.2, "Zr": 7.86}, "method": "The learned potential PET-MAD-S 1.6 cooled 6 melts of about 100 atoms (starting temperature 4200 to 4500 K) at 110 to 120 K/ps, with its pressure corrected to DFT's, to 45% of their starting temperature, and then to 300 K in a few ps. r²SCAN+rVV10 then relaxed each glass's atoms and volume at 0 K. Springs kept the hot anions from pairing. So fast a quench leaves more disorder than a real glass has, and the composition may really crystallise or unmix. VASP then calculated the cells in r²SCAN+rVV10 at one k-point, without spin. A cell counts as relaxed if no force is over 0.15 eV/Å. A learned potential proposes how the ions follow a strain or a field, and directions in which it slides are pinned. That can leave one cell's modulus a fifth too high. The moduli are Voigt's averages, an upper bound. Neighbours are counted within 1.32 times the cation's usual distance to its three nearest anions, and their means are over the cations. The mean bond length averages each kind of bond's median. The formation energy is from the elements' crystals and molecules, whose runs had their own cutoff and k-meshes, with no correction. The electrons' responses are plain r²SCAN's. The spectrum is of independent electrons on a finer mesh, with the empty bands raised by HSE06's shift. Tauc's line is fitted where α is 30,000 to 200,000 per cm, and no gap is given where it ends well below the cells' lowest transitions. The index is at 633 nm, from ε∞ in a finite field, with that spectrum's dispersion.", "check_against_measurements": {"summary": "Against measurements on dense films and bulk glasses of oxides and oxynitrides, this method's mean error, and its root-mean-square error in a change, were: density 1% low and 5% (45 cases); Young's modulus 18% low and 21% (29 cases); index 1% high and 3% (34 cases); dielectric constant κ 3% low and 37% (76 cases); Tauc gap 13% low and 23% (31 cases, and 1 with no value). Over amorphous materials of all sorts, they were 1% high and 2% for 50 bond lengths, and 1% high and 13% for 53 coordination numbers. No formation energy or thermal conductivity was compared.", "properties": {"density": {"bar": "met", "least_change_taken_as_resolved": "12%"}, "Young's modulus": {"bar": "missed, with an error in a change of 21% (23% among films), against a bar of 11% and 64% for predicting no change", "least_change_taken_as_resolved": "26%"}, "refractive index": {"bar": "missed, with an error in a change of 4.1% among films, against a bar of 3.5% and 19% for predicting no change", "least_change_taken_as_resolved": "7%"}, "dielectric constant κ": {"bar": "missed, with an error in a change of 37% (45% among films), against a bar of 15% and 90% for predicting no change", "least_change_taken_as_resolved": "57%"}, "Tauc gap": {"bar": "missed, with an error in a change of 23%, against a bar of 9% and 39% for predicting no change", "least_change_taken_as_resolved": "26%"}, "mean bond length": {"bar": "missed, with an error in a change of 2.7% among films, against a bar of 2% and 22% for predicting no change", "least_change_taken_as_resolved": "4%"}, "mean coordination number": {"bar": "missed, with an error in a change of 13% (15% among films), against a bar of 10% and 69% for predicting no change", "least_change_taken_as_resolved": "17%"}}}, "density_g_per_cm3": {"mean": 2.846, "standard_error": 0.062, "cells": 6}, "youngs_modulus_gpa": {"mean": 65.223, "standard_error": 4.529, "cells": 6}, "refractive_index": {"mean": 1.633, "standard_error": 0.012, "cells": 4}, "static_dielectric_constant": {"mean": 6.108, "standard_error": 0.217, "cells": 4}, "tauc_gap_ev": {"mean": 5.922, "standard_error": 0.032, "cells": 4}, "mean_coordination": {"mean": 4.221, "standard_error": 0.039, "cells": 6}, "mean_bond_length_angstrom": {"mean": 1.725, "standard_error": 0.008, "cells": 6}, "formation_energy_ev_per_atom": {"mean": -3.037, "standard_error": 0.009, "cells": 6}, "reuss_lower_bound_on_youngs_modulus_gpa": 55.851, "neighbours": {"B": {"O": {"number": 3.0, "median_distance_angstrom": 1.367}}, "O": {"B": {"number": 0.229, "median_distance_angstrom": 1.367}, "Si": {"number": 1.303, "median_distance_angstrom": 1.621}, "Zr": {"number": 0.659, "median_distance_angstrom": 2.054}}, "Si": {"O": {"number": 4.031, "median_distance_angstrom": 1.621}}, "Zr": {"O": {"number": 5.511, "median_distance_angstrom": 2.054}}}, "spectrum": {"note": "Near and below the gap it includes the defect states that so fast a quench leaves.", "photon_energy_ev": [4.9, 5.4, 5.9, 6.4, 6.9, 7.4, 7.9, 8.4, 8.9], "epsilon_2": [0.0, 0.014, 0.035, 0.183, 0.714, 1.311, 1.567, 1.595, 1.639]}, "notes_on_the_results": {"remarks": ["HSE06's highest filled and lowest empty levels at Γ, which may be a defect's, lie 5.83, 5.20, 5.61, 5.66 eV apart in the cells. It puts the six levels on each side of the gap 1.23 eV further apart, on average, than r²SCAN does.", "Tauc's line is fitted to the cells' mean r²SCAN spectrum of independent electrons, raised by that much, where α is 30,000 to 200,000 cm⁻¹. α first reaches 10,000 cm⁻¹ at 6.05 eV and 100,000 cm⁻¹ at 6.80 eV.", "The cells' own indices are 1.598, 1.641, 1.652, 1.640, and those cells' mean density is 2.925 g/cm³."]}, "run_times": ["melt and quench on the learned potential PET-MAD-S 1.6 (with VASP's single points, to correct its pressure), 6 runs (97 to 102 atoms): 5,915 to 14,819 s each on 4 vCPUs (AMD EPYC).", "r²SCAN+rVV10 relaxation in VASP, 6 runs (97 to 102 atoms): 257 to 699 s each on 16 vCPUs (AMD EPYC, Intel Xeon).", "r²SCAN response to a field in VASP, 4 runs (97 to 102 atoms): 1,469 to 2,194 s each on 16 vCPUs (AMD EPYC, Intel Xeon).", "r²SCAN response to a field in VASP (again, by damped steps, as the Born charges had missed their sum rule) (102 atoms): 3,092 s on 16 vCPUs (AMD EPYC).", "r²SCAN+rVV10 force constants in VASP, 4 runs (97 to 102 atoms): 528 to 937 s each on 16 vCPUs (AMD EPYC).", "r²SCAN+rVV10 elastic constants in VASP, 6 runs (97 to 102 atoms): 743 to 1,724 s each on 16 vCPUs (AMD EPYC, Intel Xeon).", "HSE06 levels in VASP, 4 runs (97 to 102 atoms): 158 to 218 s each on 16 vCPUs (AMD EPYC, Intel Xeon).", "r²SCAN optical spectrum in VASP, 4 runs (97 to 102 atoms): 356 to 875 s each on 16 vCPUs (AMD EPYC, Intel Xeon)."]}